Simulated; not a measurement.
{"property": "binding energies and charge levels of a defect pair", "host": "bixbyite In₂O₃", "formula": "In2O3", "space_group": "Ia-3", "defect": "Al on a site of In next to Mg on a site of In", "symbol": "Al_In–Mg_In", "method": "The defects' values and the gaps are calculated by DFT, and not measured. The main ones are the hybrid HSE06's, with PBE0's and r²SCAN's beside them where those were obtained. The program is the DFT code (and for some runs version 0.2.0), a plane-wave PAW code, at 420 eV, with one mean-value k-point in each supercell. In every functional the cell is held at r²SCAN's lattice, and the host's sites and the distances between them are r²SCAN's. At each charge r²SCAN relaxed many starts in the small cell (sites, bonds made or broken, spins and random moves), and the best of those in the main cell. HSE06 then relaxed the best few at the charges that might be stable, with further starts where a carrier might settle on one atom. PBE0, whose gap is wider, relaxed HSE06's lowest states again. Charged cells have Kumagai and Oba's correction (Phys. Rev. B 89, 195205), by our own code, with the static permittivity. Band edges are the perfect crystal's in the same functional, a hybrid's from a coarse mesh plus r²SCAN's change to a fine one, and they aren't shifted to the measured gap. As a check of the size, r²SCAN's lowest structures were relaxed again in the large cell. There is no spin–orbit coupling, dispersion term or vibrational energy. Each run's spin is collinear and fixed. Open shells with no net spin were tried only on dangling bonds in a covalent crystal, or where some moments had turned over by themselves. Holes on separate anions were mostly tried only with parallel spins, so their net spin is undecided.", "known_error": "Against 60 measured levels of pairs, most of them in Si and none a deep one in an oxide, this method's HSE06 missed by 0.09 eV on average and by at most 0.42, so close levels or spins may be in the wrong order, and 14 of the 60 came out metastable or at or beyond a band's edge. Against 18 measured binding energies HSE06 missed by 0.21 eV on average and by at most 0.74, nearly always binding too strongly. Other functionals' values weren't checked against measurements. Levels in wide-gap oxides and nitrides are probably less sure, since they move with the share of exact exchange. The large cell moved about 95% of r²SCAN's levels and bindings by 0.09 eV or less, though it tends to move a layered host's further. Searching 61 defects again, with three times the random moves, found a lower state in HSE06 for 5 of them, by 0.2 to 0.5 eV, and at 7 of 183 stable charges.", "definitions": "The two parts are nearest neighbours of their kinds of site, and an interstitial lies beside its partner or on an atom beside it. A binding energy is the separate parts' energy less the pair's, so it's positive where they attract. At a fixed charge the parts share it in the cheapest way that their counted states allow, which may leave a hole (h⁺) or an electron (e⁻) to the crystal. At a given Fermi level each has its own stable charge, and electrons come and go at that level. A neutral defect is the lowest of its neutral state and its charged ones with their carriers given to the crystal, at the band's edge or self-trapped. Each charge has the lowest sites, shape and spin that were found for it, so a level may join states on unlike sites. Levels are thermodynamic. Stable charges, structures and unlabelled values are HSE06's. A level at or just beyond an edge is of a localised state, and may lie inside the real gap, above all where HSE06's is too narrow. Another functional's values are for the same charges, from its own valence band, and may lie outside its own gap. They're left out where no such state was obtained in it, or its lowest isn't counted. A state isn't counted if a carrier has over 30% of its weight spread on the far half of the atoms, so shallow, hydrogen-like levels are missing, and such a donor or acceptor shows as charged across the gap. Nor is one in which the host breaks down at an extreme charge, by joining its anions with more holes than the parts bring or by further atoms leaving their sites, though most that have a milder charge's shape do count, as do most pairs with v_O at +2. Such states weren't searched in full. A state's energy is its cell's less the perfect cell's, with its electrons exchanged at the valence band's top and no reservoir for its atoms. Its nearest atoms are in Å from its middle. An atom's moment is the spin in its share of the cell, which can be a neighbour's dangling bond's. A small v is a vacancy.", "notes_with_values_in_HSE06_unless_they_name_another_method": ["Some of these results are doubtful; see the notes after them."], "band_gap_eV": {"HSE06": 2.6, "PBE0": 3.3, "r2SCAN": 1.66}, "binding_energies": {"at_fixed_charge": [{"reaction": "Al_In(+1) + Mg_In(+1) → Al_In–Mg_In(+2)", "binding_eV": {"HSE06": 0.08, "PBE0": 0.08}}, {"reaction": "Al_In(+1) + Mg_In(0) → Al_In–Mg_In(+1)", "binding_eV": {"HSE06": 0.19, "PBE0": 0.19, "r2SCAN": 0.24, "r2SCAN_in_the_large_cell": 0.26}}, {"reaction": "Al_In(0) + Mg_In(0) → Al_In–Mg_In(0)", "binding_eV": {"HSE06": 0.14, "PBE0": 0.15, "r2SCAN": 0.1, "r2SCAN_in_the_large_cell": 0.11}}, {"reaction": "Al_In(0) + Mg_In(-1) → Al_In–Mg_In(-1)", "binding_eV": {"HSE06": -0.05, "PBE0": -0.05, "r2SCAN": -0.06, "r2SCAN_in_the_large_cell": -0.05}}], "by_fermi_level_in_HSE06": [{"fermi_level": "the host's own trapped hole's", "reaction": "Al_In(+1) + Mg_In(+1) → Al_In–Mg_In(+2)", "binding_eV": {"HSE06": 0.08}}, {"fermi_level": "mid-gap", "reaction": "Al_In(0) + Mg_In(-1) → Al_In–Mg_In(-1)", "binding_eV": {"HSE06": -0.05}}, {"fermi_level": "the conduction band's bottom", "reaction": "Al_In(0) + Mg_In(-1) → Al_In–Mg_In(-1)", "binding_eV": {"HSE06": -0.05}}], "between_neutral_defects_in_HSE06": {"binding_eV": {"HSE06": 0.14}, "with_their_carriers_in_the_crystal": []}}, "stable_charges_in_HSE06": [2, 1, 0, -1], "charge_transition_levels": [{"transition": "(+2/+1)", "above_valence_band_eV": {"HSE06": 0.25, "PBE0": 0.63}, "below_conduction_band_in_HSE06_eV": 2.36}, {"transition": "(+1/0)", "above_valence_band_eV": {"HSE06": 0.46, "PBE0": 0.83, "r2SCAN": -0.06, "r2SCAN_in_the_large_cell": -0.05}, "below_conduction_band_in_HSE06_eV": 2.14}, {"transition": "(0/-1)", "above_valence_band_eV": {"HSE06": 0.95, "PBE0": 1.33, "r2SCAN": 0.39, "r2SCAN_in_the_large_cell": 0.37}, "below_conduction_band_in_HSE06_eV": 1.65}], "parts_alone": {"Al_In": {"stable_charges_in_HSE06": [1, 0], "charge_transition_levels": [{"transition": "(+1/0)", "above_valence_band_eV": {"HSE06": 0.41, "PBE0": 0.79, "r2SCAN": -0.19, "r2SCAN_in_the_large_cell": -0.2}, "below_conduction_band_in_HSE06_eV": 2.19}]}, "Mg_In": {"stable_charges_in_HSE06": [1, 0, -1], "charge_transition_levels": [{"transition": "(+1/0)", "above_valence_band_eV": {"HSE06": 0.36, "PBE0": 0.74, "r2SCAN": -0.05, "r2SCAN_in_the_large_cell": -0.04}, "below_conduction_band_in_HSE06_eV": 2.25}, {"transition": "(0/-1)", "above_valence_band_eV": {"HSE06": 0.76, "PBE0": 1.14, "r2SCAN": 0.22, "r2SCAN_in_the_large_cell": 0.22}, "below_conduction_band_in_HSE06_eV": 1.84}]}}, "states": [{"method": "HSE06", "charge": 2, "stable_for_fermi_levels_eV": [0.0, 0.25], "net_spin_μB": 3, "structure": "One Mg lies on a 6-fold site of In, with 6 O at 2.04 to 2.53 Å. One Al lies on a 6-fold site of In, with 6 O at 1.87 to 2.03 Å. Those two atoms are 3.58 Å apart. Its largest moments, in μB, are 0.80 on O, 0.78 on O, 0.77 on O, 0.31 on O and 0.11 on O.", "energy_eV": {"HSE06": 8738.065}, "of_which_Kumagai_Oba_correction_eV": 0.158, "nearest_atoms": ["Mg 1.40 -1.12 -0.02", "Al -1.40 1.12 0.02", "O -2.11 2.37 1.22", "O -0.34 -0.13 -0.96", "O -2.52 1.86 -1.34", "O -2.56 -0.22 0.80", "O 0.07 2.17 -0.87", "O -0.09 0.38 1.38", "O 2.19 -2.78 -0.89", "O 2.79 -0.39 1.29", "O 0.26 -2.57 0.88", "O 2.47 -0.08 -1.47"], "next_state_found": {"method": "HSE06", "higher_by_eV": {"HSE06": 0.06}, "net_spin_μB": 3, "structure": "One Mg lies on a 6-fold site of In, with 6 O at 2.07 to 2.28 Å. One Al lies on a 6-fold site of In, with 6 O at 1.89 to 2.05 Å. Those two atoms are 3.46 Å apart. Its largest moments, in μB, are 0.80 on O, 0.76 on O, 0.56 on O, 0.51 on O and 0.11 on O."}}, {"method": "HSE06", "charge": 1, "stable_for_fermi_levels_eV": [0.25, 0.46], "net_spin_μB": 2, "structure": "One Mg lies on a 6-fold site of In, with 6 O at 2.07 to 2.26 Å. One Al lies on a 6-fold site of In, with 6 O at 1.93 to 2.03 Å. Those two atoms are 3.43 Å apart. Its largest moments, in μB, are 0.75 on O, 0.48 on O, 0.45 on O and 0.16 on O.", "energy_eV": {"HSE06": 8738.31}, "of_which_Kumagai_Oba_correction_eV": -0.06, "nearest_atoms": ["Mg 1.32 -1.09 0.03", "Al -1.32 1.09 -0.03", "O -2.53 1.86 -1.32", "O -2.09 2.33 1.24", "O -0.44 -0.24 -1.12", "O -0.02 0.20 1.11", "O 0.05 2.33 -0.85", "O -2.59 -0.24 0.82", "O 2.16 -2.79 -0.82", "O 0.27 -2.67 0.88", "O 2.80 -0.40 1.34", "O 2.45 -0.05 -1.40"], "next_state_found": {"method": "HSE06", "higher_by_eV": {"HSE06": 0.16}, "net_spin_μB": 2, "structure": "One Al lies on a 6-fold site of In, with 6 O at 1.92 to 2.00 Å. One Mg lies on a 6-fold site of In, with 6 O at 1.98 to 2.57 Å. Those two atoms are 3.54 Å apart. Its largest moments, in μB, are 0.78 on O, 0.59 on O, 0.34 on O and 0.14 on O."}}, {"method": "HSE06", "charge": 0, "stable_for_fermi_levels_eV": [0.46, 0.95], "net_spin_μB": 1, "structure": "One Al lies on a 6-fold site of In, with 6 O at 1.92 to 2.03 Å. One Mg lies on a 6-fold site of In, with 6 O at 2.01 to 2.60 Å. Those two atoms are 3.55 Å apart. Its largest moments, in μB, are 0.78 on O and 0.14 on O.", "energy_eV": {"HSE06": 8738.769}, "of_which_Kumagai_Oba_correction_eV": 0, "nearest_atoms": ["Al -1.16 -0.02 1.35", "Mg 1.16 0.02 -1.35", "O -1.95 1.24 2.56", "O 0.16 1.05 0.43", "O -0.46 -1.39 0.12", "O -2.42 -1.32 2.13", "O -2.42 0.76 0.00", "O 2.64 0.91 -2.38", "O 0.16 -0.90 2.60", "O 2.50 -1.02 -0.16", "O -0.11 1.33 -2.42", "O 0.33 -1.41 -2.71"], "next_state_found": {"method": "HSE06", "higher_by_eV": {"HSE06": 0.02}, "net_spin_μB": 1, "structure": "One Al lies on a 6-fold site of In, with 6 O at 1.93 to 2.02 Å. One Mg lies on a 6-fold site of In, with 6 O at 2.08 to 2.22 Å. Those two atoms are 3.96 Å apart. Its largest moments, in μB, are 0.78 on O and 0.10 on O."}}, {"method": "HSE06", "charge": -1, "stable_for_fermi_levels_eV": [0.95, 2.6], "net_spin_μB": 0, "structure": "One Al lies on a 6-fold site of In, with 6 O at 1.94 to 2.05 Å. One Mg lies on a 6-fold site of In, with 6 O at 2.09 to 2.29 Å. Those two atoms are 3.25 Å apart.", "energy_eV": {"HSE06": 8739.718}, "of_which_Kumagai_Oba_correction_eV": 0.32, "nearest_atoms": ["Al -1.06 0.00 1.23", "Mg 1.06 0.00 -1.23", "O 0.19 1.26 0.47", "O -0.28 -1.29 0.01", "O -2.38 0.81 -0.02", "O 0.17 -0.83 2.58", "O -1.93 1.29 2.55", "O -2.40 -1.28 2.11", "O 2.58 -0.95 -0.17", "O 2.62 0.95 -2.36", "O -0.12 1.38 -2.41", "O 0.33 -1.36 -2.78"], "next_state_found": {"method": "HSE06", "higher_by_eV": {"HSE06": 0.04}, "net_spin_μB": 0, "structure": "One Al lies on a 6-fold site of In, with 6 O at 1.95 to 2.04 Å. One Mg lies on a 6-fold site of In, with 6 O at 2.08 to 2.25 Å. Those two atoms are 3.75 Å apart."}}], "search": {"charges_tried": [-3, -2, -1, 0, 1, 2], "r2SCAN_relaxations_in_the_small_cell": 262, "r2SCAN_relaxations_in_the_main_cell": 27, "HSE06_relaxations": 23}, "host_crystal": {"lattice": "relaxed in r²SCAN", "primitive_cell_Å": ["5.0785 5.0785 5.0785", "5.0785 -5.0785 -5.0785", "-5.0785 5.0785 -5.0785"], "atoms_Å": ["In 0.0000 0.0000 0.0000", "In 0.0000 5.0785 0.0000", "In 0.0000 0.0000 -5.0785", "In 5.0785 0.0000 0.0000", "In -2.1945 5.0785 -2.5393", "In 7.2731 0.0000 -2.5393", "In 2.1945 0.0000 -2.5393", "In 2.8840 5.0785 -2.5393", "In 2.5393 2.8840 0.0000", "In 2.5393 2.1945 -5.0785", "In 7.6178 2.1945 0.0000", "In -2.5393 2.8840 -5.0785", "In 0.0000 2.5393 -7.2731", "In 5.0785 2.5393 2.1945", "In 5.0785 2.5393 -2.8840", "In 0.0000 2.5393 -2.1945", "O 0.9685 1.4232 -3.7361", "O 4.1100 3.6553 -1.3424", "O -0.9685 3.6553 -3.7361", "O 6.0471 1.4232 -1.3424", "O 0.9685 8.7339 -1.3424", "O 4.1100 -3.6553 -3.7361", "O -0.9685 6.5017 -1.3424", "O 6.0471 -1.4232 -3.7361", "O 1.3424 6.0471 -3.6553", "O 3.7361 -0.9685 -1.4232", "O 1.3424 4.1100 -1.4232", "O 3.7361 0.9685 -3.6553", "O 3.7361 6.0471 3.6553", "O 1.3424 -0.9685 -8.7339", "O 3.7361 4.1100 1.4232", "O 1.3424 0.9685 -6.5017", "O 1.4232 6.4210 0.9685", "O 3.6553 -1.3424 -6.0471", "O 3.6553 6.4210 -0.9685", "O 1.4232 -1.3424 -4.1100", "O 3.6553 3.7361 -4.1100", "O 1.4232 1.3424 -0.9685", "O 1.4232 3.7361 -6.0471", "O 3.6553 1.3424 0.9685"], "static_permittivity_in_r2SCAN_xx_yy_zz": [10.5, 10.5, 10.5], "supercells": {"small": {"atoms": 80, "nearest_image_Å": 10.2}, "main": {"atoms": 160, "nearest_image_Å": 14.4, "matrix": [[-1, 1, 0], [-1, -1, -2], [-1, -2, -1]], "k_point": [-0.02, 0.52, -0.25]}, "large": {"atoms": 320, "nearest_image_Å": 17.6}}}, "notes_on_the_results": {"notes_with_values_in_HSE06_unless_they_name_another_method": ["Al_In–Mg_In(+1) has a state in which atoms of the host have joined or left their sites to take the further holes, which isn't counted. It would lie under the less positive charges for a Fermi level below 1.20 eV. The state that is given lies 1.00 eV above it.", "Al_In–Mg_In(+2) has a state in which atoms of the host have joined or left their sites to take the further holes, which isn't counted. It would lie under the less positive charges for a Fermi level below 1.00 eV. The state that is given lies 1.34 eV above it.", "Mg_In(+1) has a state in which atoms of the host have joined or left their sites to take the further holes, which isn't counted. It would lie under the less positive charges for a Fermi level below 1.19 eV. The state that is given lies 1.26 eV above it.", "Mg_In(+2) has a state in which atoms of the host have joined or left their sites to take the further holes, which isn't counted. It would lie under the less positive charges for a Fermi level below 0.95 eV.", "In HSE06 the host traps a hole by itself, 0.11 eV from the band's edge, so a further one that a defect holds no more than 0.05 eV deeper isn't counted."]}, "run_times": ["search of many r²SCAN relaxations, four at a time, in the small cell, 8 runs (80 atoms): 496 to 1,582 s each on 16 vCPUs (AMD EPYC).", "r²SCAN relaxation, in the main cell, 28 runs: 64 to 481 s each on 8 vCPUs (AMD EPYC, Intel Xeon).", "HSE06 band edges, in the primitive cell (40 atoms): 15 s on 32 vCPUs (AMD EPYC).", "r²SCAN band edges, in the primitive cell, 2 runs (40 atoms): 7 to 12 s each on 32 vCPUs (AMD EPYC).", "HSE06 relaxation, in the main cell, 24 runs: 6 to 41 s each on one H100.", "r²SCAN relaxation, in the large cell: 54 s on 32 vCPUs (AMD EPYC).", "r²SCAN relaxation, in the large cell, 4 runs: 6 to 13 s each on one H100.", "PBE0 relaxation, in the main cell, 5 runs: 7 to 16 s each on one H100.", "PBE0 band edges, in the primitive cell (40 atoms): 12 s on 32 vCPUs (AMD EPYC)."]}